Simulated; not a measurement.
{"formula": "Ti3Ta", "space_group": "Pmm2", "property": "orbital make-up of the electronic states", "method": {"name": "r²SCAN, with Löwdin's projections of the states", "program": "our DFT code", "known_error": "In our tests on 61 crystals, our DFT code and VASP agreed within 0.05 eV on a centre and 1 point on a share nine times in ten, but another choice of orbitals often changes a share by 10 to 60% of itself, and typically moves a centre by 0.1 eV, or by 0.3 for an early metal's d and 0.7 for a metal's p."}, "notes": ["Our DFT code projects the states on free atoms' orbitals, made orthogonal by Löwdin's method, and our own script averages over energy, so counts and shares are approximate.", "A shell's centre is the mean energy of the middle 80% of its filled states, over all its element's atoms, and its marks are the means around their 10% and 90% points. Its count includes its share of the bonds, so a formally empty shell has one too.", "Energies are from the Fermi level, and states are counted down to −17 eV. A shell may have gaps between its marks, so its centre is a mean and needn't be a level. Weight in a distant band can pull a mark far out, and the centre too.", "Densities of states are of both spins, and are converged to about 5%, except beside narrow peaks and in dips. Those at the Fermi level are averaged over about 0.1 eV, so beside a steep edge they take in its tail.", "The rest of the states lies in shells that aren't named, such as most elements' outer s, or in no orbital, as between the atoms. Most metals' empty p shells aren't projected on, so their neighbours' counts and shares take in part of that weight.", "These states are calculated without spin–orbit coupling, which would split Ta 5d."], "caution": "The crystal's structure or ground state is in some doubt; see the notes after the results.", "values": {"filled_shells": {"Ti 3d": {"electrons_per_atom": 2.9, "centre_eV": -1.35, "lower_mark_eV": -2.9, "upper_mark_eV": -0.3}, "Ta 5d": {"electrons_per_atom": 4.2, "centre_eV": -1.83, "lower_mark_eV": -3.2, "upper_mark_eV": -0.5}}, "states_at_the_fermi_level_per_eV_per_atom": 1.15, "mean_states_per_eV_per_atom_in_ranges_from_the_fermi_level": {"−1.5 to 0 eV": 1.28, "−0.3 to 0 eV": 1.09, "0 to 0.3 eV": 1.19, "0 to 1.5 eV": 1.36}, "shares_at_the_fermi_level_percent": {"Ti 3d": 70, "Ta 5d": 18, "the rest": 12}, "states_at_the_fermi_level_per_eV_per_atom_of_its_element": {"Ti 3d": 1.08, "Ta 5d": 0.82}}, "structure": {"cell": {"a": 2.793, "b": 4.736, "c": 5.314}, "sites": [["Ti", "1a", 0, 0, 0], ["Ti", "1b", 0, 0.5, 0.2749], ["Ti", "1c", 0.5, 0, 0.5073], ["Ta", "1d", 0.5, 0.5, 0.7774]], "relaxed_in": "r²SCAN", "starting_structure": "a calculated one from the Alexandria database"}, "ground_state": {"method": "r²SCAN", "program": "our DFT code", "energy_above_hull_meV_per_atom": 80, "magnetic_order": "ferrimagnetic", "kind_of_order_is_decided_in_this_method": false}, "notes_on_the_results": {"notes": ["Within 1.5 eV of the Fermi level the density of states, per eV and atom and averaged over about 0.1 eV, is highest (1.86) at the upper end of that range. Within 1.5 eV of the Fermi level it is lowest (1.08) at −0.15 eV.", "The remaining notes are on the crystal's structure and ground state.", "The magnetic order is undecided, since the lowest states are too close to rank with confidence. DFT often gives a metal weak moments that the real one lacks, so this one's may not be real."]}, "run_times": {"this_property": ["Our DFT code, r²SCAN single point with density of states (4 atoms, 728 k-points, 4,186-point k-mesh for the density of states, spin-polarised): 73 s on 16 vCPUs (Intel Xeon)."]}}